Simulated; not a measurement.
{"formula": "AgIn3P2Se2", "space_group": "P-4m2", "property": "point defect", "of": {"defect": "Ni on In's site", "site": ["In", "1d", 0, 0, 0.5]}, "method": {"name": "HSE06 supercell at one k-point, with the atoms held where r²SCAN+rVV10 left them after a search in PBEsol, and corrected for its size", "program": "VASP 6.6.1, with our DFT code for the band gap and the permittivities, and pydefect 0.10.1 for the correction", "known_error": "Twelve levels of V to Ni in five semiconductors, none an oxide or halide, lay 0.2 eV too near the valence band on average and up to 0.75."}, "notes": ["Charges from +1 to −3 were calculated, in a supercell of 64 atoms whose images lie 11.8 Å apart. There, at one mean-value k-point, away from Γ, VASP relaxed 23 defect structures with PBEsol, and then, with r²SCAN+rVV10, the best at each charge that the defect held. A relaxation stops, often at its first step in the second functional, once it is predicted to gain under 4 meV more in the first or 8 meV in the second, and that gain is counted. One that runs out of steps may have up to 50 meV left. The size correction (after Kumagai and Oba) uses a static permittivity of 10.3 to 11.2 by axis, from our DFT code's perturbation theory with r²SCAN. That functional gives this crystal a direct gap of only 0.47 eV, so the permittivity is a rough one, from a coarse k-mesh that avoids the points of high symmetry. Of two sites it is on the one that is lowest at a charge of −1, by 0.46 eV in PBEsol. Its other charges were started only there, and on another site its levels may differ.", "Where Ni has a partly filled d or f shell, its levels are less sure, since its structures and spins come from semilocal functionals, and a hybrid too can misplace such a shell.", "Only the nearest neighbours are listed, so longer bonds may be left out.", "The remaining notes are on the crystal's structure and ground state.", "r²SCAN+rVV10 puts Cu's and Ag's filled d levels too high, so such a compound's gap is typically 0.6 to 1.1 eV too narrow, and can close."], "caution": "Some of these results are doubtful; see the notes after them.", "structure": {"cell": {"a": 4.175, "c": 12.172}, "sites": [["Ag", "1a", 0, 0, 0], ["In", "1d", 0, 0, 0.5], ["In", "2f", 0.5, 0.5, 0.2597], ["P", "2g", 0, 0.5, 0.3795], ["Se", "2g", 0, 0.5, 0.8686]], "relaxed_in": "r²SCAN+rVV10", "starting_structure": "a calculated one, made by putting other elements into a structure from the Materials Project or the Crystallography Open Database and relaxing it with the learned potential PET-OMat"}, "values": {"host_band_gap_eV": 0.94, "stable_charges": [0, -1], "further_charges_may_be_stable": true, "transition_levels": [{"charges": "0/-1", "above_valence_band_eV": null, "below_conduction_band_eV": null}]}, "ground_state": {"method": "r²SCAN+rVV10", "program": "our DFT code", "energy_above_hull_meV_per_atom": 12, "magnetic_order": "none"}, "notes_on_the_results": {"notes": ["VASP then ran HSE06 on three of the defect's structures and on the perfect cell, with the atoms held. Those are the states that were stable in r²SCAN or might become so, with any other spin that lay lowest in PBEsol but that neither of the two could hold, and the hybrid hasn't tested any other charge. The valence-band top is the perfect cell's highest level, moved by r²SCAN's step from its k-point to the true top, and the gap of 0.9 eV is HSE06's by our DFT code.", "As the Fermi level rises through the gap, the defect's charge goes from 0 to −1. (0/−1) isn't settled: at a charge of 0, a further hole may well be held like the one before it, but this method can't show by how much. It isn't known whether the defect can turn positive.", "Counting from the valence-band top, the study from r²SCAN+rVV10's energies, in the same gap, has (0/−1) not settled.", "At a charge of −1, with two unpaired electrons and 80% of the atoms' spin on one Ni, it has 4 P at 2.28 Å, where In had 4 P at 2.55 Å.", "In HSE06 some of the charge is in a band at a charge of 0, so that state is left out.", "These further numbers aren't settled. A state at a charge of 0 isn't counted, since some of the charge is in a band. If it is counted, then by HSE06's own states, at 0, −1 and −2, (0/−1) lies 0.25 eV inside the valence band. The energy of so spread a hole depends on the cell. At its one k-point, the perfect crystal's highest filled level lies 0.09 eV below the valence-band top, and the hole gains up to 0.08 eV by exchange with itself."]}, "run_times": {"this_property": ["Our DFT code, r²SCAN single point, 2 runs (8 atoms): 8 s (50 k-points) and 14 s (243 k-points) on 4 vCPUs (AMD EPYC).", "Our DFT code, r²SCAN single point with band energies, 2 runs (8 atoms, 128 k-points): 12 s (bands at 3 k-points) and 20 s (bands at 78 k-points) on 4 vCPUs (AMD EPYC).", "Our DFT code, HSE06 single point, 2 runs (8 atoms, 147 k-points): 49 to 68 s each on 16 vCPUs (AMD EPYC).", "Our DFT code, r²SCAN single point with band energies (8 atoms, 147 k-points, bands at 4 k-points): 12 s on 4 vCPUs (AMD EPYC).", "Our DFT code, r²SCAN DFPT permittivity and Born charges with their ground state (8 atoms, 36 k-points): 3.8 min on 4 vCPUs (AMD EPYC).", "Our DFT code, r²SCAN DFPT Γ-point phonons with their ground state (8 atoms, 36 k-points): 12 min on 4 vCPUs (AMD EPYC).", "pydefect, finite-size charge corrections, 25 runs: 2 to 3 s each on 4 vCPUs, summing to 62 s.", "Its runs, timed or not, include those on the perfect crystal, and the semilocal search for the defect's structures."]}}